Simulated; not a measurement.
{"formula": "Mg3SnN", "space_group": "Pm-3m", "property": "Mössbauer parameters", "of": {"nucleus": "119Sn"}, "method": {"name": "r²SCAN", "program": "dft", "known_error": "In our tests its isomer shifts missed 27 measured ones by 0.12 mm/s on average, and its splittings were typically a quarter off, and too large for tin(II)."}, "notes": ["The parameters are for atoms at rest. Velocities are for the γ ray of 23.87 keV.", "The isomer shift is against CaSnO₃ or SnO₂, from the density at the nucleus by a straight line that is fitted to the measured shifts of 27 sites. How well it ranks similar crystals hasn't been tested.", "The values leave out spin–orbit coupling."], "structure": {"cell": {"a": 4.359}, "sites": [["Mg", "3c", 0, 0.5, 0.5], ["Sn", "1a", 0, 0, 0], ["N", "1b", 0.5, 0.5, 0.5]], "relaxed_in": "r²SCAN", "starting_structure": "a calculated one from the Alexandria database"}, "values": {"sites": {"Sn": {"isomer_shift_mm_per_s": 2.04, "quadrupole_splitting_mm_per_s": 0}}}, "ground_state": {"method": "r²SCAN", "program": "dft", "energy_above_hull_meV_per_atom": 91, "magnetic_order": "none"}, "notes_on_the_results": {"notes": ["By Löwdin's projections, Sn's valence shell holds 1.76 s and 4.19 p electrons. These counts move charge from anions to cations, so they compare only between sites with like neighbours, and to about 0.03 electron. In a few test crystals an s electron was worth about +3.6 mm/s of shift, and a p electron −0.4."]}, "run_times": {"this_property": ["r²SCAN single point with electric field gradients, 2 runs (5 atoms): 7 s (2,916 k-points) and 9 s (4,394 k-points) on 4 vCPUs (AMD EPYC).", "r²SCAN single point (5 atoms, 1,024 k-points): 5 s on 4 vCPUs (AMD EPYC).", "Together these used 84 vCPU-seconds."]}}